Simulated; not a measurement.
{"formula": "GaMoO4", "space_group": "I4_1md", "property": "Bader charges", "method": {"name": "r²SCAN+U (U = 2.7 eV on Mo), with Bader's analysis of the density", "program": "our DFT code", "known_error": "In our tests on over 100 crystals, our DFT code's and VASP's mean charges of an element differed by 0.01 e in the median, and by about 0.3 e at most, in perchlorates, where our DFT code's match a calculation with all the electrons."}, "notes": ["A Bader charge is not an oxidation state: in a salt it's usually smaller, and in an alloy it also counts how the atoms share the space.", "Our own script averages the atoms' charges, and gives any maximum of the density on a bond between two like atoms of a non-metal or metalloid to those atoms.", "The remaining notes are on the crystal's structure and ground state.", "The gap in r²SCAN+U may be too narrow, but a U on Mo or W can also open a gap in a crystal that is really a metal.", "r²SCAN+U can choose the wrong magnetic order, or give one to a crystal that really has none.", "A U can give moments to a compound with one d electron that really has none, as it does the metal SrVO₃, and VO₂, whose ions really pair."], "structure": {"cell": {"a": 6.411, "c": 6.196}, "sites": [["Ga", "4a", 0, 0, 0], ["Mo", "4a", 0, 0, 0.4819], ["O", "8b", 0, 0.1938, 0.2479], ["O", "8b", 0, 0.206, 0.7631]], "relaxed_in": "r²SCAN+U (U = 2.7 eV on Mo)", "starting_structure": "a calculated one from the Alexandria database"}, "values": {"mean_charges_e": {"Ga": 2.05, "Mo": 2.67, "O": -1.18}, "mean_basin_volumes_Å3": {"Ga": 6.9, "Mo": 9.6, "O": 11.8}}, "ground_state": {"method": "r²SCAN+U", "program": "our DFT code", "energy_above_hull_meV_per_atom": 20, "magnetic_order": "antiferromagnetic"}, "run_times": {"this_property": ["Our DFT code, r²SCAN+U single point with Bader charges (12 atoms, 7×7×7 k-mesh, spin-polarised): 55 s on 4 vCPUs (AMD EPYC)."]}}